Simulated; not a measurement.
{"formula": "La2MgO4", "space_group": "Cmce", "property": "Seebeck coefficient against doping and temperature", "of": {"carriers": "holes"}, "method": {"name": "Boltzmann equation at a constant relaxation time, on HSE06's bands with spin–orbit coupling, as our own script fitted them to its levels and r²SCAN's", "program": "The DFT code and BoltzTraP2 26.3.1", "known_error": "In our only tests with gaps over 1 eV in r²SCAN, on three oxides and TiCoSb, whose gaps reach 2.2 eV, it fell short of all 14 measured coefficients, typically by a third."}, "notes": ["BoltzTraP2 interpolated the bands from 165 k-points that symmetry leaves distinct, and misses further points near the edges by about 1 meV.", "Each mass is that of one parabolic band with as many holes and the same conductivity or Seebeck coefficient.", "The values without an axis are for grains of all orientations side by side.", "While one sign of carrier conducts, the coefficient depends on how the relaxation time changes with energy, and not on its length. The second set of values has scattering in proportion to the density of states, which in doped crystals missed measurements by more, nearly always falling short, and sometimes had the wrong sign.", "Doping only moves the Fermi level in the static crystal's bands, which is crude at 10²¹ per cm³. Phonon drag and polarons are left out, and whether the crystal can be so doped or so heated isn't calculated.", "The remaining notes are on the crystal's structure and ground state.", "The gap in r²SCAN is typically 20 to 30% too narrow, by our tests."], "caution": "Some of these results are doubtful; see the notes after them.", "structure": {"cell": {"a": 5.51, "b": 12.469, "c": 5.601}, "sites": [["La", "8f", 0, 0.1375, 0.4891], ["Mg", "4a", 0, 0, 0], ["O", "8e", 0.25, 0.4861, 0.25], ["O", "8f", 0, 0.1776, 0.0559]], "relaxed_in": "r²SCAN", "starting_structure": "a calculated one from the Alexandria database"}, "values": {"net_doping_per_cm3": [1e+18, 1e+19, 1e+20, 1e+21], "seebeck_coefficient_microvolt_per_K": {"300 K": [706, 509, 319, 161], "600 K": [828, 630, 432, 243], "900 K": [876, 678, 480, 284]}, "seebeck_coefficient_with_scattering_by_density_of_states_microvolt_per_K": {"300 K": [573, 376, 187, 54], "600 K": [726, 528, 333, 163], "900 K": [812, 614, 417, 233]}, "seebeck_coefficient_by_axis_microvolt_per_K": {"a": {"300 K": [692, 494, 304, 152], "600 K": [829, 631, 434, 248], "900 K": [880, 682, 484, 288]}, "b": {"300 K": [724, 526, 335, 160], "600 K": [801, 603, 405, 208], "900 K": [836, 638, 440, 242]}, "c": {"300 K": [738, 541, 354, 199], "600 K": [868, 670, 472, 280], "900 K": [914, 716, 518, 321]}}, "conductivity_over_relaxation_time_1e18_per_ohm_m_s": {"300 K": [0.01, 0.1, 0.99, 8.1], "600 K": [0.007, 0.07, 0.7, 6.5], "900 K": [0.006, 0.06, 0.6, 5.8]}, "conductivity_over_relaxation_time_by_axis_1e18_per_ohm_m_s": {"a": {"300 K": [0.018, 0.18, 1.7, 13], "600 K": [0.012, 0.12, 1.2, 11], "900 K": [0.01, 0.1, 1.0, 9.9]}, "b": {"300 K": [0.0089, 0.088, 0.87, 7.9], "600 K": [0.0059, 0.059, 0.58, 5.4], "900 K": [0.0043, 0.043, 0.42, 4.0]}, "c": {"300 K": [0.0037, 0.037, 0.37, 3.5], "600 K": [0.0035, 0.035, 0.35, 3.5], "900 K": [0.0036, 0.036, 0.36, 3.6]}}, "fermi_level_below_the_valence_band_top_eV": {"300 K": [-0.13, -0.07, -0.01, 0.06], "600 K": [-0.36, -0.24, -0.12, 0.01], "900 K": [-0.6, -0.42, -0.24, -0.05]}, "conductivity_mass_in_electron_masses": {"300 K": [2.8, 2.8, 2.9, 3.5], "600 K": [4.0, 4.0, 4.0, 4.3], "900 K": [4.7, 4.7, 4.7, 4.8]}, "seebeck_mass_in_electron_masses": {"300 K": [5.2, 5.2, 5.5, 6.8], "600 K": [6.7, 6.7, 6.7, 6.9], "900 K": [6.5, 6.5, 6.5, 6.5]}, "highest_power_factor_over_relaxation_time_1e10_W_per_m_K2_s": {"300 K": 21, "600 K": 39, "900 K": 47}, "doping_at_that_power_factor_per_cm3": {"300 K": 1e+21, "600 K": 1e+21, "900 K": 1e+21}, "seebeck_coefficient_at_that_power_factor_microvolt_per_K": {"300 K": 161, "600 K": 243, "900 K": 284}, "gap_of_these_bands_eV": 4.64}, "ground_state": {"method": "r²SCAN", "program": "dft", "energy_above_hull_meV_per_atom": 35, "magnetic_order": "none"}, "notes_on_the_results": {"notes": ["The bands are r²SCAN's, corrected by a fit to HSE06's own levels at 38 k-points. Near the edges the fit misses a point that is left out of it by about 4 meV, on average.", "The bands have a gap of 4.64 eV, against a gap of 3.61 eV in r²SCAN with spin–orbit coupling. HSE06 places f bands only roughly, so these results would be unreliable if the narrow f bands of La lay near a band edge, which this calculation doesn't tell.", "Within 0.3 eV of their top, the valence bands have maxima at the zone-boundary point k = (0, 1, 0) (one valley), at a point near k = (0.32, 0.01, 0) (2 valleys, 0.05 eV lower), at the zone-boundary point k = (0, 1, 0.5) (one valley, 0.10 eV lower), at the zone-boundary point k = (0, 1, 0) (one valley, 0.12 eV lower) and further off at other points. Here k is in the reciprocal axes of the conventional cell. Valleys with a barrier of under 15 meV between them count as one.", "The highest power factor is sought among the dopings of 10¹⁷ to 10²¹ per cm³ that give the coefficient the carriers' own sign, and leave the Fermi level within 0.5 eV of the gap. At 300, 600 and 900 K it is still rising at one of those limits."]}, "run_times": {"this_property": ["r²SCAN+SOC single point with band energies, 7 runs (14 atoms, 48 k-points): from 9 s (bands at 8 k-points) to 29 s (bands at 42 k-points) on 16 vCPUs, summing to 2.0 min.", "Gaussian-process model of a hybrid's correction to the bands, 3 runs: 1 to 3 s each on 4 vCPUs (Intel Xeon), summing to 6 s.", "HSE06+SOC single point with band energies, 2 runs (14 atoms, 3×3×3 k-mesh, light settings): 56 s (bands at 12 k-points) and 86 s (bands at 18 k-points) on 16 vCPUs (AMD EPYC).", "BoltzTraP2, band interpolation and Boltzmann transport (14 atoms, 12 bands, 165 irreducible k-points): 6 s on 4 vCPUs (Intel Xeon).", "BoltzTraP2, band interpolation and search for valleys (14 atoms, 12 bands, 165 irreducible k-points): 3 s on 4 vCPUs (Intel Xeon).", "Together these used 70 vCPU-minutes."]}}